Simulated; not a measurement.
{"formula": "SrIrZn2Ga", "space_group": "P4/mmm", "property": "relaxed structure and formation energy", "method": {"name": "r²SCAN", "program": "dft", "known_error": "On alloys and other crystals with few anions or none in our tests, it missed measured formation enthalpies by 0.05 eV per atom and volumes by 1.5% on average. Its competing phases and elements may have used any of our builds. Put on one zero, their energies agreed within 0.13 meV per atom in nine of ten, but about one magnetic run in fifty ended in another state."}, "notes": ["A learned potential took the relaxation's first steps, and DFT finished it. No distortion of lower symmetry was looked for, except any that an order of spins or orbitals brings, so the crystal may be unstable against one.", "The values with spin–orbit coupling rest on a further run, with no atom moved. All the others leave it out.", "The hull is built from a list of measured and predicted phases of these elements, in the same method. Most of those were relaxed by a learned potential and then loosely by DFT, which in a few left the potential's cell as it was.", "In our tests the cohesive energies of 22 transition metals missed by 0.4 eV per atom on average, and a compound carries its elements' errors in proportion.", "The states at the Fermi level are averaged over about 0.1 eV.", "The formation energy is relative to fcc Sr (ferromagnetic in r²SCAN, unlike the real metal; the moments lower that metal by about 8 meV per Sr atom), fcc Ir, hcp Zn and α-Ga.", "Our list of phases has no other structure of this formula, so none was compared."], "structure": {"cell": {"a": 4.843, "c": 4.729}, "sites": [["Sr", "1a", 0, 0, 0], ["Ir", "1d", 0.5, 0.5, 0.5], ["Zn", "2e", 0, 0.5, 0.5], ["Ga", "1c", 0.5, 0.5, 0]], "relaxed_in": "r²SCAN", "before_relaxation": {"source": "a calculated one from the Alexandria database", "space_group": "P4/mmm", "cell": {"a": 4.902, "c": 4.77}, "sites": [["Sr", "1a", 0, 0, 0], ["Ir", "1d", 0.5, 0.5, 0.5], ["Zn", "2e", 0, 0.5, 0.5], ["Ga", "1c", 0.5, 0.5, 0]]}}, "values": {"formation_energy_eV_per_atom": -0.451, "energy_above_hull_meV_per_atom": 19, "cohesive_energy_eV_per_atom": 3.39, "band_gap_eV": 0.0, "states_at_fermi_level_per_eV_per_atom": 0.36, "unenhanced_sommerfeld_coefficient_mJ_per_K2_per_mol_of_atoms": 0.85, "density_g_per_cm3": 7.19, "volume_Å3_per_atom": 22.18, "magnetic_order": "none", "formation_energy_with_spin_orbit_eV_per_atom": -0.449, "band_gap_with_spin_orbit_eV": 0.0, "states_at_fermi_level_with_spin_orbit_per_eV_per_atom": 0.33, "dimensions_of_bonding": 3, "is_polar": false, "nearest_neighbours_Å": {"Ir–Ga": 2.36, "Ir–Zn": 2.42, "Sr–Zn": 3.38}, "neighbours": {"Sr": "8 Zn at 3.38 Å and 4 Ga at 3.42 Å [cuboctahedron]", "Ir": "2 Ga at 2.36 Å and 4 Zn at 2.42 Å", "Zn": "2 Ir at 2.42 Å (180° apart), 4 Sr at 3.38 Å and 4 Ga at 3.38 Å", "Ga": "2 Ir at 2.36 Å (180° apart), 8 Zn at 3.38 Å and 4 Sr at 3.42 Å"}, "shortest_distances_of_other_pairs_Å": {"Zn–Zn": 3.42}, "lowest_mixture_of_other_formulas": [{"formula": "SrIr2Ga2", "space_group": "Fddd", "share_of_atoms": 0.375, "formation_energy_eV_per_atom": -0.674, "structure_is_by_analogy": true}, {"formula": "SrZn5", "space_group": "Pnma", "share_of_atoms": 0.3, "formation_energy_eV_per_atom": -0.26, "structure_is_from": "the Materials Project"}, {"formula": "SrIrZn3", "space_group": "P4/nmm", "share_of_atoms": 0.25, "formation_energy_eV_per_atom": -0.379, "structure_is_from": "OQMD"}, {"formula": "SrGa2", "space_group": "P6/mmm", "share_of_atoms": 0.075, "formation_energy_eV_per_atom": -0.602, "structure_is_from": "the Materials Project"}], "energy_above_that_mixture_meV_per_atom": 19}, "notes_on_the_results": {"notes": ["No lower state came from starting with parallel or opposed spins."]}, "run_times": {"relaxation_and_ground_state": ["The learned potential PET-MAD, first guess at the structure, which DFT may not use (5 atoms): 12 s on 4 vCPUs (Intel Xeon).", "r²SCAN single point, 10 runs: from 6 s (5 atoms, 288 k-points, light settings) to 17 s (10 atoms, 144 k-points, spin-polarised, light settings) on 4 vCPUs (AMD EPYC), summing to 1.9 min.", "r²SCAN relaxation, 2 runs (5 atoms): 14 s (320 k-points, 5 steps) and 19 s (768 k-points, 4 steps) on 4 vCPUs (AMD EPYC).", "r²SCAN single point with band energies (5 atoms, 384 k-points, bands at 193 k-points): 13 s on 4 vCPUs (AMD EPYC).", "r²SCAN single point with density of states (5 atoms, 250 k-points, 2,000-point k-mesh for the density of states): 14 s on 4 vCPUs (AMD EPYC).", "r²SCAN+SOC single point with density of states (5 atoms, 250 k-points, 2,000-point k-mesh for the density of states): 15 s on 16 vCPUs (AMD EPYC).", "Together these used 16 vCPU-minutes."]}}